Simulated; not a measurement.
{"formula": "Na2GeOS2", "space_group": "Cmc2_1", "property": "Bader charges", "method": {"name": "r²SCAN, with Bader's analysis of the density", "program": "our DFT code", "known_error": "In our tests on over 100 crystals, our DFT code's and VASP's mean charges of an element differed by 0.01 e in the median, and by about 0.3 e at most, in perchlorates, where our DFT code's match a calculation with all the electrons."}, "notes": ["A Bader charge is not an oxidation state: in a salt it's usually smaller, and in an alloy it also counts how the atoms share the space.", "Our own script averages the atoms' charges, and gives any maximum of the density on a bond between two like atoms of a non-metal or metalloid to those atoms.", "The remaining notes are on the crystal's structure and ground state.", "The gap in r²SCAN is typically 20 to 30% too narrow, by our tests."], "values": {"mean_charges_e": {"Na": 0.87, "Ge": 1.9, "O": -1.33, "S": -1.15}, "mean_basin_volumes_Å3": {"Na": 9.7, "Ge": 10.9, "O": 16.9, "S": 38.8}}, "structure": {"cell": {"a": 13.389, "b": 6.821, "c": 5.472}, "sites": [["Na", "8b", 0.1478, 0.1954, 0], ["Ge", "4a", 0, 0.366, 0.4284], ["O", "4a", 0, 0.4026, 0.0933], ["S", "8b", 0.1404, 0.2233, 0.5029]], "relaxed_in": "r²SCAN", "starting_structure": "a calculated one, made by putting other elements into a structure from the Materials Project or the Crystallography Open Database and relaxing it with the learned potential PET-OMat"}, "ground_state": {"method": "r²SCAN", "program": "our DFT code", "energy_above_hull_meV_per_atom": 0, "magnetic_order": "none"}, "run_times": {"this_property": ["Our DFT code, r²SCAN single point with Bader charges (12 atoms, 160 k-points): 32 s on 4 vCPUs (Intel Xeon)."]}}